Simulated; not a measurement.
{"formula": "CoRu", "space_group": "Pmma", "property": "magnetic ground state among collinear orders", "method": {"name": "r²SCAN", "program": "dft", "known_error": "On metals of V to Ni other than oxides and halides in our tests, it told rightly whether a magnet has a net moment or is an antiferromagnet in 82 of 96, made strong magnets' net moments 14% too large on average, and gave moments to 13 of 22 that have no magnetic order. Its competing phases and elements may have used one too. Put on one zero, their energies agreed within 0.13 meV per atom in nine of ten, but about one magnetic run in fifty ended in another state."}, "notes": ["The moments are spins alone, and a site's is that within a sphere whose radius is about 0.4 of its atom's shortest bond.", "r²SCAN puts the magnetic metals Cr, Fe and Co too low in energy beside many of their compounds, so one that has been made can seem unstable, most of all where that element is among its competing phases.", "r²SCAN can give a metal moments that are too large, or that the real one lacks, and can choose the wrong order."], "caution": "Some of these results are doubtful; see the notes after them.", "values": {"magnetic_order": "antiferromagnetic", "kind_of_order_is_decided_in_this_method": true, "net_moment_μB_per_formula_unit": 0.0, "site_moments_μB": {"Co": [1.68, -1.68], "Ru": [0.31, -0.31]}, "list_of_orders": [{"order": "the ground state's order (spins opposed in none of the Co–Co pairs at 2.53 Å, none at 2.63 Å, all at 3.62 Å, none at 3.65 Å and all at 4.42 Å)", "energy_meV_per_magnetic_atom": -25}, {"order": "spins opposed in all of the Co–Co pairs at 2.53 Å, none at 2.63 Å, none at 3.62 Å, all at 3.65 Å and all at 4.42 Å", "energy_meV_per_magnetic_atom": -14.8}, {"order": "spins opposed in half of the Co–Co pairs at 2.53 Å, none at 2.63 Å, half at 3.62 Å, half at 3.65 Å and none at 4.42 Å", "energy_meV_per_magnetic_atom": -6.5}, {"order": "spins opposed in half of the Co–Co pairs at 2.53 Å, none at 2.63 Å, half at 3.62 Å, half at 3.65 Å and all at 4.42 Å", "energy_meV_per_magnetic_atom": -3.6}, {"order": "parallel spins", "energy_meV_per_magnetic_atom": 0}]}, "structure": {"cell": {"a": 4.134, "b": 2.654, "c": 4.422}, "sites": [["Co", "2e", 0.25, 0, 0.1644], ["Ru", "2f", 0.25, 0.5, 0.6747]], "relaxed_in": "r²SCAN", "starting_structure": "an ordered model of a disordered alloy, made by putting other elements into a structure from the Materials Project or the Crystallography Open Database and relaxing it with the learned potential PET-OMat"}, "ground_state": {"method": "r²SCAN", "program": "dft", "energy_above_hull_meV_per_atom": 183}, "notes_on_the_results": {"notes": ["By their coarse meshes of k-points, the list's energies can be several meV off.", "Spins are parallel out to 2.65 Å, and opposed in all of the Co–Co pairs at 3.62 Å and in none at 3.66 Å. The spins form (001) layers 1.4 to 3.0 Å apart, two up and two down.", "This is the lowest state found from 13 collinear starts. The list's distances and energies, per Co, are from rougher runs with fewer k-points, on the structure relaxed from parallel spins. With the two compared states relaxed and with the full k-points, this state lies 28 meV per Co below parallel spins. The list leaves out further states, from +20 up."]}}